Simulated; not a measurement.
{"material": "amorphous Si₅₃La₃₀Hf₁₇ oxide", "nominal_atomic_percent": {"Hf": 5.96, "La": 10.53, "O": 64.91, "Si": 18.6}, "how_its_cells_were_made": "The learned potential PET-MAD-S 1.6 cooled 6 melts of about 98 atoms (starting temperature 3600 to 4200 K) at 78 to 93 K/ps, with its pressure corrected to DFT's, to 45% of their starting temperature, and then to 300 K in a few ps. VASP, in r²SCAN+rVV10 without spin, then relaxed each glass's atoms and volume at 0 K. Springs kept the hot anions from pairing. So fast a quench leaves more disorder than a real glass has, and the composition may really crystallise or unmix.", "cell": "Number 2 of 6. One cell's values scatter about the glass's.", "atoms_in_the_cell": {"Hf": 6, "La": 10, "O": 63, "Si": 18}, "structure": {"method": "A learned potential's quench, last relaxed in r²SCAN+rVV10 by our DFT code.", "cubic_cell_side_angstrom": 11.07, "positions_angstrom": {"Hf": [[3.77, 8.48, 8.18], [9.43, 7.75, 5.28], [4.83, 11.05, 10.07], [4.24, 6.76, 2.82], [3.21, 1.28, 7.6], [10.31, 4.78, 4.67]], "La": [[0.2, 0.26, 5.41], [1.06, 3.93, 1.04], [4.52, 3.05, 1.04], [6.95, 9.48, 2.99], [8.25, 4.51, 0.94], [1.8, 7.16, 5.47], [7.22, 1.24, 6.74], [4.87, 3.86, 5.81], [7.49, 5.99, 7.72], [4.08, 10.37, 4.93]], "O": [[8.8, 9.94, 1.7], [8.2, 8.26, 6.9], [3.35, 3.01, 4.35], [2.52, 5.43, 7.97], [2.17, 2.97, 7.35], [4.21, 6.85, 0.87], [2.31, 7.61, 2.95], [8.48, 4.92, 3.62], [0.62, 0.56, 8.78], [2.27, 0.32, 6.19], [1.78, 8.21, 8.39], [6.27, 8.37, 0.92], [6.51, 6.84, 10.21], [10.98, 8.21, 6.6], [3.56, 8.44, 6.23], [3.11, 4.37, 10.47], [10.6, 6.82, 8.87], [9.65, 0.33, 7.12], [6.53, 5.5, 5.52], [4.21, 0.44, 0.81], [8.25, 1.25, 3.35], [0.55, 2.29, 10.7], [8.44, 6.76, 1.03], [2.44, 1.93, 1.81], [10.6, 5.23, 0.02], [0.28, 9.21, 2.15], [1.06, 4.38, 3.55], [1.62, 10.98, 0.23], [6.02, 5.74, 2.95], [9.62, 9.57, 4.19], [7.13, 10.26, 8.36], [6.46, 10.07, 5.9], [5.77, 0.51, 3.49], [4.03, 10.48, 8.21], [9.88, 3.03, 2.0], [9.22, 5.81, 6.09], [2.92, 1.32, 9.66], [5.37, 1.76, 9.12], [6.47, 2.85, 2.22], [4.89, 8.48, 3.54], [3.39, 5.59, 4.54], [5.79, 8.04, 7.69], [3.26, 4.67, 2.22], [9.08, 0.28, 9.7], [4.59, 8.99, 10.17], [7.0, 3.35, 7.82], [8.75, 5.01, 9.38], [0.74, 4.9, 6.16], [10.78, 6.7, 4.24], [6.68, 2.59, 4.89], [4.8, 1.52, 6.48], [10.2, 2.54, 4.61], [4.83, 4.37, 8.45], [7.75, 7.42, 4.14], [6.33, 3.74, 10.56], [1.46, 9.45, 4.53], [0.2, 4.3, 8.68], [6.68, 10.97, 10.78], [10.47, 9.41, 8.82], [10.63, 0.54, 2.95], [4.12, 6.74, 9.44], [8.25, 8.8, 10.24], [2.68, 10.32, 2.53]], "Si": [[6.86, 9.12, 7.15], [2.66, 0.41, 1.38], [2.67, 4.31, 3.71], [0.18, 8.14, 8.22], [9.72, 1.94, 3.16], [5.08, 7.54, 10.8], [1.37, 1.08, 10.16], [1.34, 4.34, 7.54], [7.83, 10.32, 9.89], [5.97, 3.27, 9.07], [3.59, 5.21, 9.21], [10.22, 10.98, 8.59], [10.05, 10.04, 2.65], [10.31, 5.34, 9.51], [7.55, 7.7, 0.14], [6.71, 1.84, 3.45], [7.2, 5.86, 4.07], [1.66, 9.08, 2.96]]}}, "density": {"method": "The volume that VASP's r²SCAN+rVV10 gave after the learned potential's quench.", "known_error": "It was 4% from the measured density (root mean square) in 45 oxide glasses and dense films.", "g_per_cm3": 4.86}, "thermal_conductivity": {"method": "Calculated by the harmonic theory of Allen and Feldman, in r²SCAN+rVV10 without spin, by our plane-wave PAW DFT code. That relaxed the cell's atoms again at its volume, to 0.003 eV/Å, and found its force constants by perturbation theory, at 500 eV and Γ. They were interpolated to 4×4×4 wavevectors, with the long-ranged forces of the Born charges. A mode's diffusivity sums its couplings to the others by the heat flux, and we gave that sum's delta function a Gaussian's standard deviation of 1.3 meV, which is four spacings of the lower half of the modes. The modes have Bose–Einstein statistics, and the structure is frozen at every temperature. Anharmonicity, the long free paths of sound waves, any electrons' heat and a film's interfaces are left out.", "known_error": "It usually reads low, and it failed its check on films. For about 55 bulk oxide glasses at room temperature, it gave a median 0.8 of the measured value, and 0.65 to 1.1 for eight in ten. About a quarter of those were measured as diffusivities, which we multiplied by our own heat capacities. For 19 oxide and nitride films the median was 0.8 too, but that range was 0.5 to 1.6, and it predicted the changes between one laboratory's films no better than assuming none. In–Zn and In–Ga–Zn oxides read 0.45 to 0.75, and no oxide of Hf or Zr could be checked. Other temperatures are nearly unchecked, and the cold values can be much lower still, as Si₃N₄'s was at 100 K.", "cautions": ["Some of these results are doubtful; see the notes after them."], "at_300_k_w_per_m_k": 0.571, "along_x_y_and_z_at_300_k_w_per_m_k": [0.649, 0.561, 0.502], "by_temperature_w_per_m_k": {"100 K": 0.316, "150 K": 0.413, "200 K": 0.482, "250 K": 0.532, "300 K": 0.571, "400 K": 0.624, "500 K": 0.657, "600 K": 0.678}, "notes_on_the_results": {"cautions": ["In this cell, some interpolated modes away from Γ are imaginary, and are left out."]}}, "dielectric_response": {"method": "Perturbation theory in r²SCAN+rVV10 by our DFT code, on a shifted 2×2×2 mesh, with the ions' part from the harmonic modes at Γ. One soft mode can dominate that part in a cell.", "known_error": "These weren't themselves checked against measurements. In 356 oxide cells both constants were a median 2% above those of a method in VASP, whose static constant erred by about 25% against measured oxides. That one was 1.6 to 1.8 times too high for five of nine films with much La or Zr, and only 0.4 to 0.6 of the four highest measured constants, those of Nb₂O₅, SrTa₂O₆, LaLuO₃ and a bismuth borate.", "electronic_dielectric_constant": 3.14, "static_dielectric_constant": 12.7, "mean_born_charges_e": {"Hf": 4.63, "La": 4.01, "O": -2.02, "Si": 3.3}}, "run_times": ["r²SCAN+rVV10 relaxation, perturbation theory with a field and Allen–Feldman sums in our DFT code (97 atoms): 531 s on 16 vCPUs (AMD EPYC)."]}